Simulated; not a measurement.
{"formula": "Zr4Cu2S", "space_group": "C2/m", "property": "optical response and colour of a metal", "method": {"name": "r²SCAN", "program": "dft", "known_error": "In our tests on 21 metals, its reflectance near 633 nm missed the measured one by 4 percentage points in the median, but by 19 to 28 in copper, TiN and AuAl₂, and in an earlier test by 38 in VN."}, "notes": ["The spectrum is that of independent particles, without local fields or spin–orbit coupling. The free electrons' damping isn't calculated, but taken as 0.1 eV. The transitions between bands are smeared by 0.1 eV, and their lifetimes, which would smooth peaks and dips, are left out.", "A reflectance is a flat surface's at normal incidence, and the colour is that of its mirror reflection in daylight. They and ε are means over polarisations. The film is free-standing and has that mean ε, and the sunlight is AM1.5G. The sphere is far smaller than the wavelength, and a value for a range is a mean over photon energy.", "r²SCAN puts the filled d bands of Cu too high, so any transitions from them begin too low, in a true metal by some tenths of an eV.", "The lowest plasmon is taken as the first energy at which ε₁ rises through zero with an ε₂ under 2, or under 5 if that zero is sharp. The strongest peak of energy loss can lie far higher. Over 8 eV ε₁ often grazes zero, so the plasmon can be many eV wide, and another zero could have counted. Its energy hasn't been tested against measurement."], "structure": {"cell": {"a": 11.276, "b": 3.602, "c": 7.933, "beta": 124.93}, "sites": [["Zr", "4i", 0.088, 0, 0.3771], ["Zr", "4i", 0.3196, 0, 0.9082], ["Cu", "4i", 0.382, 0, 0.3335], ["S", "2a", 0, 0, 0]], "relaxed_in": "r²SCAN", "starting_structure": "a calculated one from the Alexandria database"}, "values": {"unscreened_plasma_energy_of_free_electrons_eV": 2.9, "least_unscreened_plasma_energy_over_polarisations_eV": 2.37, "polarisation_of_plasmon_and_onset": "in the direction in which the crystal conducts best", "lowest_plasmon_eV": 16.27, "interband_onset_eV": null, "reflectance_percent": {"450 nm": 42, "550 nm": 49, "633 nm": 54, "650 nm": 55}, "permittivity_at_633_nm": {"ε1": -2.3, "ε2": 17}, "interband_ε2": {"0.5 eV": 72, "0.75 eV": 45, "1 eV": 38, "1.25 eV": 27, "1.5 eV": 23, "2 eV": 16, "3 eV": 11, "5 eV": 7.5}, "plasmonic_quality_−ε1/ε2_at_633_nm": 0.14, "colour_CIELAB": {"L*": 76, "a*": 1, "b*": 7, "C*": 7}, "sunlight_absorbed_by_an_opaque_piece_percent": 45, "daylight_through_a_10_nm_film_percent": 30, "width_of_hyperbolic_range_eV": 0.0, "absorption_of_a_small_sphere_in_water_um2_per_um3": {"400 to 700 nm": 18, "700 to 1350 nm": 5.6}, "mean_interband_ε2_from_800_to_2500_nm": 39}, "ground_state": {"method": "r²SCAN", "program": "dft", "energy_above_hull_meV_per_atom": 35, "magnetic_order": "none"}, "notes_on_the_results": {"notes": ["The free electrons' plasma energy is 2.90 eV (3.4 along b, 2.8 at 18° from c and 2.4 at 17° from a). The plasmon is given for light polarised in the direction in which the crystal conducts best. That polarisation's ε₁ first rises through zero at 2.58 eV, but with an ε₂ of 13 that is too damped to count as a plasmon. The lowest zero that is sharp, or has little loss, is the plasmon at 16.27 eV.", "For light polarised in the direction in which the crystal conducts best, the ε₂ of the transitions between bands is already over 1 at 0.3 eV, the lowest energy that is looked at, so no onset is given. A clear window, in which it stays under 1 just above the plasmon, is looked for only where the plasmon lies under 5 eV.", "At 633 nm, by axis, ε is −4.1 + 16i at 15° from c, −4.1 + 18i along b and 1.3 + 17i at 20° from a. Depending on the polarisation, the reflectance runs from 49 to 57%, a contrast of 7 points by the unrounded values.", "The absorption of a small sphere of it in water has no strong, clear peak between 0.5 and 5 eV, but rises to 63 μm² per μm³ by 5 eV. The sphere's plasmon needs ε₁ near −3.5 and a small ε₂.", "From 1.34 eV to 2.83 eV, ε₁ is negative for one polarisation and positive for another, and that is the widest of several such stretches. But to count as hyperbolic it has to be larger in size than ε₂ in both, and no such range is 0.05 eV wide. Within that stretch it comes nearest at 2.60 eV, where ε is −1.5 + 12i at 21° from c and 1.7 + 11i at 56° from a."]}, "run_times": {"this_property": ["r²SCAN single point with independent-particle optics (7 atoms, 450 k-points, 106 bands, k·p interpolation between the k-points): 1.8 min on 4 vCPUs (AMD EPYC)."]}}